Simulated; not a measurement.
{"formula": "Ag2GaAlO4", "space_group": "I-4", "property": "spin–orbit splittings at the band edges", "method": {"name": "r²SCAN with spin–orbit coupling", "program": "dft", "known_error": "In our tests on 11 semiconductors with no atom heavier than tellurium, r²SCAN's split-off energies were typically 5% under the measured ones (in Carrier and Wei, arXiv:cond-mat/0403409), while its gaps are usually too narrow, and its spin splittings have had only one test against measurement (Sakano et al., arXiv:1205.3005)."}, "notes": ["The bands, and so the gap, were made self-consistent with spin–orbit coupling, with no atom moved.", "Coordinates of k are in the reciprocal axes of the conventional cell.", "The remaining notes are on the crystal's structure and ground state.", "r²SCAN puts Cu's and Ag's filled d levels too high, so such a compound's gap is typically 0.8 to 1.5 eV too narrow, and can close."], "structure": {"cell": {"a": 5.042, "c": 8.234}, "sites": [["Ag", "2a", 0, 0, 0], ["Ag", "2c", 0, 0.5, 0.25], ["Ga", "2b", 0, 0, 0.5], ["Al", "2d", 0, 0.5, 0.75], ["O", "8g", 0.1529, 0.2563, 0.6285]], "relaxed_in": "r²SCAN", "starting_structure": "a calculated one from the Alexandria database"}, "values": {"r²SCAN_gap_without_the_coupling_eV": 0.84, "r²SCAN_gap_with_the_coupling_eV": 0.8, "valence_top_at": "near k = (0.5, 0.01, 0.02)", "conduction_bottom_at": "Γ", "valence_spin_splitting_meV": 34, "conduction_spin_splitting_meV": 0, "conduction_spin_splitting_coefficient_α_eV_Å": "under 0.05"}, "ground_state": {"method": "r²SCAN", "program": "dft", "energy_above_hull_meV_per_atom": 90, "magnetic_order": "none"}, "notes_on_the_results": {"notes": ["Without the coupling, neither edge is a threefold level that lies clear of the other bands, so no split-off energy is given.", "Spins at the valence edge: the band's two branches lie 34 meV apart. The edge is a valley away from the k-points at which time reversal makes them meet, so it has no linear coefficient. Of such points the band comes nearest to the edge at the zone-boundary point k = (0.5, 0, 0.5), 22 meV lower, near which its branches part by 2αk, with α of 0.17 eV Å roughly along [3 −1 1] and next to nothing across it.", "Spins at the conduction edge: the band's two branches lie within 1 meV of each other. Near Γ they have no splitting that is linear in k, or one with a coefficient under 0.05 eV Å. The fit gives about 0.026, which is too small to be resolved here."]}, "run_times": {"this_property": ["r²SCAN+SOC single point with band energies (8 atoms, 128 k-points, with a search for the band edges over many further k-points): 14 s on 16 vCPUs (AMD EPYC)."]}}